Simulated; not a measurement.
{"formula": "MgCd3O4", "space_group": "P-43m", "property": "orbital make-up of the electronic states", "method": {"name": "r²SCAN, with Löwdin's projections of the states", "program": "our DFT code", "known_error": "In our tests on 61 crystals, our DFT code and VASP agreed within 0.05 eV on a centre and 1 point on a share nine times in ten, but another choice of orbitals often changes a share by 10 to 60% of itself, and typically moves a centre by 0.1 eV, or by 0.3 for an early metal's d and 0.7 for a metal's p."}, "notes": ["Our DFT code projects the states on free atoms' orbitals, made orthogonal by Löwdin's method, and our own script averages over energy, so counts and shares are approximate.", "A shell's centre is the mean energy of the middle 80% of its filled states, over all its element's atoms, and its marks are the means around their 10% and 90% points. Its count includes its share of the bonds, so a formally empty shell has one too.", "What a shell has below the lowest energy that is counted, as in the 2s bands of N, O and F, is left out, so its count can be short.", "In our tests against measurement (in arXiv:1505.05245 and arXiv:2007.11150), r²SCAN put the d states of Zn and Cd 1.6 to 3.2 eV too high.", "Energies are from the valence-band top, and states are counted down to −12 eV, or −17 for Cd 4d. A shell may have gaps between its marks, so its centre is a mean and needn't be a level. Weight in a distant band can pull a mark far out, and the centre too.", "The shares of the highest filled and the lowest empty state are means over any states that are degenerate with them. Those within 0.3 eV can differ, since a flatter band nearby can outweigh that state.", "The remaining notes are on the crystal's structure and ground state.", "The gap of an oxide of Zn, Cd, In or tetravalent Sn in r²SCAN is often half the real one."], "caution": "Some of these results are doubtful; see the notes after them.", "values": {"filled_shells": {"Cd 4d": {"electrons_per_atom": 9.9, "centre_eV": -6.31, "lower_mark_eV": -6.8, "upper_mark_eV": -4.8}, "O 2p": {"electrons_per_atom": 5.4, "centre_eV": -1.69, "lower_mark_eV": -4.7, "upper_mark_eV": -0.4}}, "shares_within_0.3_eV_of_the_valence_band_top_percent": {"O 2p": 86, "Cd 4d": 11, "the rest": 2}, "shares_within_0.3_eV_of_the_conduction_band_bottom_percent": {"O 2p": 16, "Cd 4d": 1, "the rest": 83}, "shares_of_the_highest_filled_state_percent": {"O 2p": 86, "Cd 4d": 12, "the rest": 2}, "shares_of_the_lowest_empty_state_percent": {"O 2p": 6, "the rest": 94}}, "structure": {"cell": {"a": 4.938}, "sites": [["Mg", "1a", 0, 0, 0], ["Cd", "3c", 0, 0.5, 0.5], ["O", "4e", 0.2315, 0.2315, 0.2315]], "relaxed_in": "r²SCAN", "starting_structure": "a calculated one from the Alexandria database"}, "ground_state": {"method": "r²SCAN", "program": "our DFT code", "energy_above_hull_meV_per_atom": 110, "magnetic_order": "none"}, "notes_on_the_results": {"notes": ["The rest of the states lies in shells that aren't named, such as most elements' outer s, or in no orbital, as between the atoms. At the conduction-band bottom it is so large that the named shells are a poor description. Most metals' empty p shells aren't projected on, so their neighbours' counts and shares take in part of that weight.", "The remaining notes are on the crystal's structure and ground state.", "Another structure of this formula, one built by analogy with a form of CaCd₃O₄, in space group Cmmm, lies 49 meV per atom below the crystal."]}, "run_times": {"this_property": ["Our DFT code, r²SCAN single point with density of states (8 atoms, 6×6×6 k-mesh, 11×11×11 k-mesh for the density of states): 12 s on 4 vCPUs (AMD EPYC)."]}}